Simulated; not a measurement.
{"formula": "BaFeSi4O10", "space_group": "P4/ncc", "property": "the elastic constants, and the bulk, shear and Young's moduli", "method": {"name": "small strains, starting from the crystal as relaxed in rVV10", "program": "VASP 6.6.1", "run_in": "rVV10", "as_run": ["VASP strained the relaxed crystal, in rVV10."], "in_general": "The cell is strained slightly along each independent direction, its atoms are relaxed, and the elastic constants are read from the stresses, in the ground state's own method and magnetic order. The moduli are Hill's means for a dense polycrystal at 0 K. They say how a perfect crystal gives at first, and nothing of when it yields or breaks. Our DFT code, VASP or ABINIT gives the forces and stresses, and our own scripts fit the constants to them. Outside our DFT code they also relax the atoms, and they correct VASP's stress for its cutoff."}, "notes": ["VASP strained the relaxed crystal, in rVV10."], "caution": "Some of these results are doubtful; see the notes after them.", "structure": {"origin_choice": 2, "cell": {"a": 7.59, "c": 16.264}, "sites": [["Ba", "4b", 0.75, 0.25, 0], ["Fe", "4c", 0.25, 0.25, 0.0907], ["Si", "16g", 0.0168, 0.0658, 0.3461], ["O", "8f", 0.5294, 0.4706, 0.25], ["O", "16g", 0.0011, 0.2203, 0.8643], ["O", "16g", 0.0246, 0.1152, 0.0893]], "relaxed_in": "rVV10", "starting_structure": "a measured one from the Crystallography Open Database"}, "values": {"bulk_modulus_in_GPa": null, "shear_modulus_in_GPa": null, "Young's_modulus_in_GPa": null}, "notes_on_the_results": {"notes": ["Stiffness: no reliable result. The energy jumps in a strained cell, as it does where the electrons end in another state, so the stresses give no reliable elastic constants.", "A linear fit to the stresses all the same gives, in GPa, C₁₁ = 7.9, C₁₂ = −77.9, C₁₃ = 46.0, C₃₃ = 94.0, C₄₄ = 21.8, C₆₆ = 40.1 (atoms relaxed under strains of about 1%, x along a and y in the plane of a and b). By those the crystal would be mechanically unstable. These numbers may be far off, and don't count as results."]}, "run_times": {"this_calculation": ["The learned potential PET-OMat, finite-difference Hessian to precondition DFT's relaxation, 5 runs (64 atoms): 16 to 26 s each on 4 vCPUs (Intel Xeon), summing to 1.8 min.", "VASP, rVV10 relaxation in a fixed cell for the elastic constants, 5 runs (64 atoms, 32 k-points, spin-polarised): from 55 min (3 steps) to 7.4 h (13 steps) on 32 vCPUs (AMD EPYC), summing to 14 h.", "VASP, rVV10 relaxation in a fixed cell for the elastic constants, unfinished (64 atoms, 32 k-points, spin-polarised): 10 h on 32 vCPUs (AMD EPYC).", "Together these used 779 vCPU-hours."]}}